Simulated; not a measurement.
{"formula": "La2Pt5B", "space_group": "I4mm", "property": "Bader charges", "method": {"name": "r²SCAN, with Bader's analysis of the density", "program": "our DFT code", "known_error": "In our tests on over 100 crystals, our DFT code's and VASP's mean charges of an element differed by 0.01 e in the median, and by about 0.3 e at most, in perchlorates, where our DFT code's match a calculation with all the electrons."}, "notes": ["Sites are numbered by element in the order of the structure's list, and are given only where an element's atoms differ by 0.05 e or more.", "A Bader charge is not an oxidation state: in a salt it's usually smaller, and in an alloy it also counts how the atoms share the space.", "Our own script averages the atoms' charges, and gives any maximum of the density on a bond between two like atoms of a non-metal or metalloid to those atoms.", "Electrons between the atoms, as in an electride, count as an atom's unless the density has a maximum there.", "The values leave out spin–orbit coupling."], "structure": {"cell": {"a": 5.765, "c": 9.504}, "sites": [["La", "4b", 0, 0.5, 0], ["Pt", "2a", 0, 0, 0.0534], ["Pt", "8c", 0.2492, 0.2492, 0.2537], ["B", "2a", 0, 0, 0.8282]], "relaxed_in": "r²SCAN", "starting_structure": "a calculated one from the Alexandria database"}, "values": {"mean_charges_e": {"La": 1.68, "Pt": -0.75, "B": 0.37}, "charges_of_unlike_sites_e": {"Pt1": -0.89, "Pt2": -0.71}, "mean_basin_volumes_Å3": {"La": 20.3, "Pt": 22.1, "B": 6.7}}, "ground_state": {"method": "r²SCAN", "program": "our DFT code", "energy_above_hull_meV_per_atom": 72, "magnetic_order": "none"}, "run_times": {"this_property": ["Our DFT code, r²SCAN single point with Bader charges (8 atoms, 600 k-points): 58 s on 4 vCPUs (Intel Xeon)."]}}